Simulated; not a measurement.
{"formula": "Tl4Sn5Sb8Se24", "space_group": "C2/m", "property": "Mössbauer parameters", "of": {"nucleus": "121Sb"}, "method": {"name": "r²SCAN+rVV10", "program": "dft", "known_error": "In our tests its isomer shifts missed 16 measured ones by 0.5 mm/s on average, and its quadrupole couplings missed 83 measured ones of various elements, three of them Sb's, by 10% in the median."}, "notes": ["The parameters are for atoms at rest. Velocities are for the γ ray of 37.13 keV. The coupling is eQVzz, for the ground level's tabulated quadrupole moment Q of −543 mb (Stone, IAEA, INDC(NDS)-0833, 2021). A site's number counts its element's sites in the structure's order.", "The isomer shift is against InSb, from the density at the nucleus by a straight line that is fitted to the measured shifts of 16 sites. In our tests that line put InSb itself at +0.47 mm/s, and not at zero. How well it ranks similar crystals hasn't been tested.", "Spin–orbit coupling is left out, which can move the gradients at and beside Tl, Sn and Sb. In our tests it moved some heavy elements' by next to nothing, and Bi's in Bi₂Se₃ by over half."], "caution": "The crystal's structure or ground state is in some doubt; see the notes after the results.", "structure": {"cell": {"a": 43.002, "b": 3.962, "c": 13.413, "beta": 99.81}, "sites": [["Tl", "4i", 0.0039, 0, 0.351], ["Tl", "4i", 0.2922, 0, 0.9105], ["Sn", "2a", 0, 0, 0], ["Sn", "4i", 0.1404, 0, 0.3058], ["Sn", "4i", 0.2872, 0, 0.5594], ["Sb", "4i", 0.0872, 0, 0.5911], ["Sb", "4i", 0.1887, 0, 0.793], ["Sb", "4i", 0.3895, 0, 0.1348], ["Sb", "4i", 0.4308, 0, 0.8322], ["Se", "4i", 0.0629, 0, 0.0157], ["Se", "4i", 0.0695, 0, 0.7686], ["Se", "4i", 0.0797, 0, 0.3253], ["Se", "4i", 0.1584, 0, 0.9464], ["Se", "4i", 0.203, 0, 0.2974], ["Se", "4i", 0.2254, 0, 0.5829], ["Se", "4i", 0.2713, 0, 0.1296], ["Se", "4i", 0.3489, 0, 0.548], ["Se", "4i", 0.3642, 0, 0.2974], ["Se", "4i", 0.3652, 0, 0.8357], ["Se", "4i", 0.4561, 0, 0.4646], ["Se", "4i", 0.4981, 0, 0.8559]], "relaxed_in": "r²SCAN+rVV10", "starting_structure": "a measured one from the Crystallography Open Database"}, "values": {"sites": {"Sb1": {"isomer_shift_mm_per_s": -5.68, "quadrupole_coupling_mm_per_s": 7.64, "Vzz_1e21_V_per_m2": -17.4, "asymmetry": 0.16, "Vzz_axis": "at 25° to its shortest bond (to Se)"}, "Sb2": {"isomer_shift_mm_per_s": -5.96, "quadrupole_coupling_mm_per_s": 6.14, "Vzz_1e21_V_per_m2": -14.0, "asymmetry": 0.18, "Vzz_axis": "at 35° to its shortest bond (to Se)"}, "Sb3": {"isomer_shift_mm_per_s": -6.12, "quadrupole_coupling_mm_per_s": 8.36, "Vzz_1e21_V_per_m2": -19.1, "asymmetry": 0.08, "Vzz_axis": "towards a neighbouring Se"}, "Sb4": {"isomer_shift_mm_per_s": -7.63, "quadrupole_coupling_mm_per_s": 0.73, "Vzz_1e21_V_per_m2": -1.67, "asymmetry": 0.69, "Vzz_axis": "along b"}}, "mean_isomer_shift_mm_per_s": -6.35}, "ground_state": {"method": "r²SCAN+rVV10", "program": "dft", "energy_above_hull_meV_per_atom": 2, "magnetic_order": "none"}, "notes_on_the_results": {"notes": ["By Löwdin's projections, Sb1's valence shell holds 1.87 s and 2.51 p electrons, of which the p orbital along the axis of Vzz holds 0.92 electrons, and the two across it 0.79 each on average; Sb2's valence shell holds 1.88 s and 2.50 p electrons, of which the p orbital along the axis of Vzz holds 0.91 electrons, and the two across it 0.79 each on average; Sb3's valence shell holds 1.89 s and 2.50 p electrons, of which the p orbital along the axis of Vzz holds 0.91 electrons, and the two across it 0.79 each on average. These counts move charge from anions to cations, so they compare only between sites with like neighbours, and to about 0.03 electron. In our tests an imbalance of under 0.2 electron followed the gradient poorly. In a few test crystals an s electron was worth about −19 mm/s of shift, and a p electron +1.", "The remaining notes are on the crystal's structure and ground state.", "The ground state's bands, in r²SCAN+rVV10, touch or overlap only slightly, and that functional can close a real gap."]}, "run_times": {"this_property": ["r²SCAN+rVV10 single point with electric field gradients, 2 runs (41 atoms): 31 s (45 k-points) and 4.0 min (160 k-points) on 16 vCPUs.", "r²SCAN+rVV10 single point (41 atoms, 160 k-points): 3.0 min on 16 vCPUs (AMD EPYC).", "Together these used 2.0 vCPU-hours."]}}